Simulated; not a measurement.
{"formula": "La3MgAl", "space_group": "Cmcm", "property": "plasma frequency and Fermi velocity", "method": {"name": "r²SCAN", "program": "The DFT code and BoltzTraP2 26.3.1", "known_error": "In our tests on 28 metals, its plasma frequencies missed the measured ones by 13% in the median and were mostly too high, most of all in the magnets Fe and FeSn, at 1.7 and 2.6 times the measured."}, "notes": ["BoltzTraP2 interpolated the bands from 1387 irreducible k-points. The sums over the Fermi surface are at 300 K, without spin–orbit coupling. The plasma frequency is Drude's, unscreened. All electrons are taken to have one mean free path λ, which isn't calculated. Correlations that make electrons heavier are left out.", "These are the figures of the magnetic order that is given, and can change much with that order.", "The remaining notes are on the crystal's structure and ground state.", "r²SCAN can give a metal moments that are too large, or that the real one lacks, and can choose the wrong order."], "caution": "The crystal's structure or ground state is in some doubt; see the notes after the results.", "values": {"plasma_frequency_eV": 2.14, "rms_fermi_velocity_1e5_m_per_s": 2.78, "resistivity_times_mean_free_path_1e-16_ohm_m2": 31.8, "lowest_plasma_frequency_eV": 1.18, "highest_plasma_frequency_eV": 2.55, "resistivity_times_mean_free_path_along_best_axis_1e-16_ohm_m2": 23.1, "resistivity_times_mean_free_path_along_worst_axis_1e-16_ohm_m2": 81.1}, "structure": {"cell": {"a": 5.561, "b": 20.211, "c": 5.555}, "sites": [["La", "4c", 0, 0.0631, 0.25], ["La", "4c", 0, 0.2495, 0.25], ["La", "4c", 0, 0.4359, 0.25], ["Mg", "4c", 0, 0.6567, 0.25], ["Al", "4c", 0, 0.8425, 0.25]], "relaxed_in": "r²SCAN", "starting_structure": "a calculated one from the Alexandria database"}, "ground_state": {"method": "r²SCAN", "program": "dft", "energy_above_hull_meV_per_atom": 36, "magnetic_order": "antiferromagnetic", "kind_of_order_is_decided_in_this_method": false}, "notes_on_the_results": {"notes": ["The plasma frequency is 2.55 eV along c, 2.41 along a and 1.18 along b, with a root mean square of 2.14. On their own k-mesh, these sums have 0.70 states per eV and atom at the Fermi level.", "The resistivity times λ is 23.1 × 10⁻¹⁶ Ω m² along c, 25.8 along a and 81.1 along b, with a harmonic mean of 31.8.", "The remaining notes are on the crystal's structure and ground state.", "The magnetic order is undecided, since the lowest states are too close to rank with confidence.", "In its magnetic order, a distortion shifts atoms by up to 0.01 Å, which is averaged out in the structure that is given."]}, "run_times": {"this_property": ["r²SCAN single point with band energies, 9 runs (20 atoms, 192 k-points, spin-polarised): from 2.3 min (bands at 61 k-points) to 5.3 min (bands at 463 k-points) on 16 vCPUs (AMD EPYC), summing to 38 min.", "BoltzTraP2, band interpolation and Boltzmann transport, 4 runs (20 atoms): from 3 s (24 bands, 61 irreducible k-points) to 10 s (26 bands, 1,387 irreducible k-points) on 4 vCPUs (AMD EPYC), summing to 22 s.", "Together these used 10 vCPU-hours."]}}